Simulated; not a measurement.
{"formula": "CsI", "space_group": "Pm-3m", "property": "sound speeds, the Debye temperature, and rough estimates of the thermal conductivity", "method": {"name": "Christoffel's equation for sound, starting from the crystal as relaxed in revPBE+D3", "program": "dft", "run_in": "revPBE+D3", "by_quantity": ["Debye temperature, longitudinal speed of sound, transverse speed of sound: revPBE+D3, from the elastic constants"], "in_general": "The elastic constants, from strained cells in the ground state's own method, give the speeds and the Debye temperature. Cahill's model gives the conductivity of a glass, and Slack's formula a rough one for the crystal, with no scattering calculated and the anharmonicity guessed from Poisson's ratio. In our test on 51 measured crystals, with r²SCAN's elastic constants, Slack's was typically off by a factor of 2.6, either way. The ground state's own program gives the stresses. Our own scripts fit the elastic constants to them, and apply the published formulas."}, "structure": {"cell": {"a": 4.614}, "sites": [["Cs", "1a", 0, 0, 0], ["I", "1b", 0.5, 0.5, 0.5]], "relaxed_in": "revPBE+D3", "starting_structure": "a measured one from the Crystallography Open Database"}, "values": {"longitudinal_sound_speed_of_a_polycrystal_in_km/s": 2.09, "shear_sound_speed_of_a_polycrystal_in_km/s": 1.24, "Debye_mean_of_the_sound_speeds_in_km/s": 1.37, "highest_sound_speed_in_any_direction_in_km/s": 2.21, "lowest_sound_speed_in_any_direction_in_km/s": 1.15, "acoustic_impedance_of_a_polycrystal_in_MRayl": 9.2, "Debye_temperature_from_the_elastic_constants_in_K": 111, "least_lattice_thermal_conductivity_at_300_K_by_Cahill's_model_in_W/(m_K)": 0.19, "lattice_thermal_conductivity_at_300_K_by_Slack's_formula_in_W/(m_K)": 2.2}, "notes_on_the_results": {"notes": ["Sound, from the elastic constants by the DFT code's revPBE+D3: in a polycrystal 2.09 km/s lengthwise and 1.24 in shear, from a bulk modulus of 10.2 GPa, a shear modulus of 6.7 GPa and a density of 4.39 g/cm³. Its acoustic impedance is 9.2 MRayl.", "The three waves' speeds in km/s are 2.21, 1.15 and 1.15 along a. Over all directions they range from 1.15 to 2.21.", "Debye temperature: 111 K, from a mean speed of 1.37 km/s, which is over the single crystal's directions and weights the slowest waves most.", "Cahill's model gives 0.19 W/(m K) at 300 K for the conductivity that its lattice would have as a glass, which is roughly the least that it could have.", "Slack's formula gives 2.2 W/(m K) at 300 K, for 2 atoms in the primitive cell and a Grüneisen parameter of 1.41, which is only guessed from Poisson's ratio, 0.23. No scattering of phonons was calculated."]}, "run_times": {"this_calculation": ["revPBE+D3 relaxation in a fixed cell for the elastic constants, 2 runs (2 atoms, 256 k-points, 1 step): 2 s each on 4 vCPUs (Intel Xeon)."]}}